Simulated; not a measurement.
{"step": "SiClF3* → SiF3* + Cl*", "face": "TaSi₂(10-12)", "about": "Part of a network of reactions for the thermal atomic layer deposition of TaSi2 on itself. The slab was cut from the crystal at rev-vdW-DF2's lattice (a = 4.800, c = 6.586 Å), and is 7.6 Å thick, with its lowest 52% of atoms held and Si outermost. In rev-vdW-DF2 it had the lowest surface energy of 24 endings of 6 low-index faces that aren't polar, each in its smallest cell, at chemical potentials midway between those of the film's equilibria with its two neighbouring solids. In rev-vdW-DF2's tests of this slab with Cl, CO and an adatom, a finer k-mesh than the energies' moved an energy of adsorption by up to 0.009 eV (0.6%), a wider cell (where the site was the same) by 0.01 eV (0.7%), and more held layers by 0.06 eV (3.8%), where the percentages are of those energies' mean size.", "method": "Plane-wave PAW DFT in our DFT code. rev-vdW-DF2 made the structures and vibrations, from starts that learned potentials proposed, and r²SCAN+rVV10, optB88-vdW and RPBE are single points on those structures. optB88-vdW is close kin to rev-vdW-DF2, so their agreement shows little, and RPBE has no dispersion, so it binds large fragments too weakly. A star marks what is adsorbed. Each fragment is alone in its cell on a clean face, where a film that grows is crowded and rough. Energies are electronic, with no zero-point energy unless they say so. The slab is Ta27Si60, with its lowest 45 atoms held, in a cell of 1.53 nm² by 25 Å, with a dipole correction. Its k-mesh is 2×2 shifted for structures and 3×3 shifted for energies, which are extrapolated from a Gaussian smearing of 0.2 eV. Each energy had a search for lower electronic states. rev-vdW-DF2's also tested for a magnet, and the other methods have spin only where it found one. Wavenumbers are with the slab held still, so by the reduced mass the stretch of a bond to one of its atoms is too low, by up to about half where that atom is much the lighter. Reactants and products are each at their lowest found, and apart, from runs that aren't among those timed here. For a metal complex that any cycle doses, a whole silane, H2, O2, O3 and N2O, that is only among the forms in which it lands from the gas. Free molecules and solids were relaxed in rev-vdW-DF2 too, in cells and meshes of their own, and each method has one cutoff for them and the slab. Atoms count as bonded within 1.22 times the sum of their covalent radii plus 0.1 Å, and hollows of different stacking aren't told apart.", "search": "The learned potential PET-MAD began 18 scans and 40 guesses with the bonds half made, and refined the lowest, which it also tried at 24 other places. Another learned potential climbed from 32 copies of the lowest tops. DFT tried 2 of the lowest paths, and a lower one may exist. Moves between sites and conformers are taken to be faster than the step. One calculator jumped between all these structures, which is the likely cause of any warning on its trajectory's energy.", "known_errors": ["Against 15 barriers of small molecules on Ru, Rh, Ir and NiAl, derived from measurements (three are those of functionals that match molecular beams, one of them RPBE), the mean absolute error was 0.41 eV (46% of the mean size) in rev-vdW-DF2, 0.50 (55%) in r²SCAN+rVV10, 0.35 (39%) in optB88-vdW and 0.16 (18%) in RPBE. On average rev-vdW-DF2 put the 7 from the gas 0.56 eV (77%) too low, the 5 splittings on the surface 0.29 eV (31%) too low and the 3 recombinations 0.28 eV (22%) too high. In rev-vdW-DF2, 29 differences between them of over 0.2 eV (0.87 on average) were 58% off, and 86% had the right sign. So rev-vdW-DF2 missed our pass mark (0.2 eV and 25%, with differences under 50% off and 85% right in sign). RPBE met it. Trends between faces are barely tested. No measured case had a halogen, a precursor or a large ligand, or was on Mo or a silicide.", "A random 162 steps were searched again on PET-MAD alone, about three times as hard and from another seed. In rev-vdW-DF2 its top was over 0.1 eV lower (about 14% of a typical barrier) in 24, and that much higher in 11. Only 10 of the lower ones were converged saddles that lead to the products, and those were at most 0.5 eV lower.", "As a test of the program alone, VASP made r²SCAN+rVV10 single points on the same structures for 1099 steps of smaller fragments without spin. Its barriers differed from our DFT code's by a mean 0.004 eV (0.6% of their mean size), and by at most 0.03."], "outcome": "The top is a saddle that was converged on DFT's forces, with a negative curvature along its mode. DFT relaxations from its two sides gave the structures before and after it. Those could stop at 0.05 eV/Å, so either may be a shelf and no true minimum.", "top_above_the_reactants_eV": {"rev-vdW-DF2": 0.5, "r²SCAN+rVV10": 0.56, "optB88-vdW": 0.54, "RPBE": 0.74, "range": "0.24 eV, 41% of their mean size (0.06 eV without RPBE)"}, "top_above_the_free_molecule_eV": {"rev-vdW-DF2": 0.22, "r²SCAN+rVV10": 0.25, "optB88-vdW": 0.17, "RPBE": 0.86, "range": "0.69 eV, 184% of their mean size (0.08 eV without RPBE)", "signs": "agree"}, "reaction_energy_eV": {"rev-vdW-DF2": -0.88, "r²SCAN+rVV10": -0.89, "optB88-vdW": -0.8, "RPBE": -0.47, "range": "0.42 eV, 55% of their mean size (0.09 eV without RPBE)", "signs": "agree"}, "rates": {"about": "By transition-state theory, at kT/h over the highest in free energy of the top and the two sides, with no tunnelling, diffusion or count of equivalent paths. Where two fragments meet, a constant is per site, and is to be multiplied by both coverages. The adsorbate's atoms vibrate harmonically on a rigid slab, with imaginary modes and those under 50 cm⁻¹ raised to that, which understates the entropy of what is loosely bound.", "°C": [200, 300, 400], "forward": {"rev-vdW-DF2_zero_point_change_to_the_top_eV": -0.03, "rev-vdW-DF2_prefactor_over_the_top_at_300_°C_per_s": "7.6e+11", "log10_rate_constant_per_s": {"rev-vdW-DF2": [6.8, 7.7, 8.4], "r²SCAN+rVV10": [6.2, 7.2, 7.9], "optB88-vdW": [6.4, 7.4, 8.1], "RPBE": [4.2, 5.6, 6.5], "range": [2.6, 2.1, 1.9], "range_without_RPBE": [0.6, 0.5, 0.5]}}, "backward": {"rev-vdW-DF2_zero_point_change_to_the_top_eV": 0.0, "rev-vdW-DF2_prefactor_over_the_top_at_300_°C_per_s": "3.7e+12", "log10_rate_constant_per_s": {"rev-vdW-DF2": [-2.2, 0.4, 2.2], "r²SCAN+rVV10": [-2.9, -0.2, 1.7], "optB88-vdW": [-1.7, 0.8, 2.6], "RPBE": [-0.4, 1.9, 3.5], "range": [2.5, 2.1, 1.8], "range_without_RPBE": [1.2, 1.0, 0.9]}}, "from_the_gas": {"about": "Of an ideal gas that is trapped at every collision, and then either leaves or takes this step, on 15 sites a nm².", "collisions_per_site_and_s_at_10_Pa": [7400.0, 6700.0, 6200.0], "log10_chance_per_collision": {"rev-vdW-DF2": [-6.5, -5.9, -5.4], "r²SCAN+rVV10": [-6.7, -6.1, -5.6], "optB88-vdW": [-5.9, -5.4, -5.0], "RPBE": [-13.2, -11.5, -10.2], "range": [7.3, 6.1, 5.2], "range_without_RPBE": [0.8, 0.7, 0.6]}}}, "in_rev-vdW-DF2": {"apart": {"SiClF3*": "no bond to the slab", "Cl*": "Cl to 1 Si and 1 Ta", "SiF3*": "Si to 1 Ta"}, "along_the_path": {"before": {"eV_against_the_top_on_the_structures_mesh": -0.43, "parting_Si2–Cl5_Å": 2.01, "bonded": "no bond to the slab"}, "top": {"eV_against_the_top_on_the_structures_mesh": 0.0, "parting_Si2–Cl5_Å": 2.15, "bonded": "Si to 1 Si; Cl to 1 Ta"}, "after": {"eV_against_the_top_on_the_structures_mesh": -0.88, "parting_Si2–Cl5_Å": 3.45, "bonded": "Si to 1 Si; Cl to 1 Si and 1 Ta"}}, "at_the_top": {"bonds_to_the_slab_Å": {"Si2–Si(s)": [2.78], "Cl5–Ta(s)": [2.79]}, "own_bonds_Å": {"F1–Si2": 1.6, "Si2–F3": 1.6, "Si2–F4": 1.6, "Si2–Cl5": 2.15}, "bader_charge_e": -0.25, "bader_charges_e": {"F1": -0.86, "Si2": 3.01, "F3": -0.83, "F4": -0.85, "Cl5": -0.72}, "work_function_eV": {"clean": 4.94, "with_it": 5.32}, "d_band_centre_of_the_bonded_atoms_when_clean_eV": 0.62, "largest_move_of_a_slab_atom_Å": 0.13, "wavenumbers_cm-1": "84i 18 50 58 84 96 174 193 244 297 350 440 764 855 917", "structure_Å": "F1 0.00 0.00 2.55; Si2 0.83 1.36 2.71; F3 0.59 1.67 4.26; F4 2.43 1.25 2.68; Cl5 -0.08 3.19 2.05; Si(s) 1.21 0.95 -0.02; Ta(s) -0.41 2.92 -0.71"}}, "notes": ["SiClF3* is taken as it lands from the gas, with no full bond from its Si to the slab. A form with one may be much lower, and may be the one in which it lands on another face.", "In RPBE the reactant lies above the free molecule at this structure, so that method's rates here mean little."], "run_times": ["a search for a fragment's poses with the learned potential PET-MAD (92 atoms): 559 s on 16 vCPUs (AMD EPYC).", "a search for a step's saddles with the learned potential PET-MAD (92 atoms): 2,157 s on 16 vCPUs (AMD EPYC).", "rev-vdW-DF2 search for a saddle and its ends in our DFT code, with the learned potential PET-MAD choosing the steps, 2 runs (92 atoms): 1,071 to 5,200 s each on 16 vCPUs (AMD EPYC).", "rev-vdW-DF2 relaxation of a slab in our DFT code (87 atoms): 36 s on 16 vCPUs (AMD EPYC).", "rev-vdW-DF2 single point on a slab in our DFT code, with a search for lower electronic states, 3 runs (87 to 92 atoms): 24 to 422 s each on 16 vCPUs (AMD EPYC).", "r²SCAN+rVV10 single point on a slab in our DFT code, with a search for lower electronic states, 2 runs (87 to 92 atoms): 135 to 316 s each on 16 vCPUs (AMD EPYC).", "optB88-vdW single point on a slab in our DFT code, with a search for lower electronic states, 2 runs (87 to 92 atoms): 43 to 123 s each on 16 vCPUs (AMD EPYC).", "RPBE single point on a slab in our DFT code, with a search for lower electronic states, 2 runs (87 to 92 atoms): 48 to 76 s each on 16 vCPUs (AMD EPYC).", "searches for saddles and their ends with a learned potential, and not DFT (92 atoms): 27 s on one shared H100.", "rev-vdW-DF2 force constants of an adsorbate by finite differences in our DFT code (92 atoms): 735 s on 16 vCPUs (AMD EPYC)."]}